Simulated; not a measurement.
{"material": "amorphous SiO₂/largely crystalline HfO₂ with an oxide layer of 50% Ge and 50% In", "family": "dipole layers between amorphous silica and largely crystalline hafnia", "design": {"dopant": "In", "codopant": "Ge", "share": 50}, "added_cations_1e14_per_cm2": {"Ge": 3.63, "In": 3.63}, "method": "Learned potentials made this structure. NEP89 quenched the two films, and PET-MAD relaxed them, and then, with every mass set to 25 u, melted the middle of the stack at 5000 K, held it at 3200 K for 4.5 ps, cooled it to 1400 K in 9 ps and then to 100 K, and relaxed it. r²SCAN at 500 eV (PAW, Γ point, dipole correction) then relaxed it for up to 12 steps, towards 0.12 eV/Å. Atoms tagged 0 stayed where the potentials put them, and those tagged 2 moved as one body. The undoped stacks' and crystalline oxides' values were calculated beforehand in the DFT code, with the same PAW files. A threshold shift is the vacuum step of a blank, which is the same stack with a layer of HfO₂, less this stack's.", "check_against_measurements": "This method missed its check: for six elements, differences between mean shifts were 0.32 V off, where 0.25 was allowed and predicting no change gives 0.44. That supports a large change's direction, and not its size. The other quantities are unchecked. No measured shift was compared for Ge. No measured shift was compared for In.", "limits": "There is no silicon channel, gate metal or fixed charge, and the layer was put at the interface by hand. The potentials have no explicit long-range electrostatics. PET-MAD's energies favour large dipoles more than r²SCAN's do, so it probably exaggerates differences between layers. The slab's free faces can set its gap. The melt's height is fixed by an assumed volume for each oxide, which the added thickness mostly repeats.", "note": "This is one small glass. Its step scatters from glass to glass by 0.6 to 1.2 V, depending on the layer, so only the mean of many is a prediction. A state's shares are as the DFT code divides it among the atoms, and another division would give other shares.", "zero_of_the_shifts": "The blank only adds HfO₂ to HfO₂, which should shift nothing, yet its vacuum step lies 0.26 ± 0.05 V from that of the stack with no layer, for an unknown cause. So the zero of these shifts is unsure by about that much, and those from the blank were mostly more negative than the measured ones. This layer's mean shift is negative from the blank and positive from the stack with no layer, so the calculation doesn't show which way it moves a threshold.", "threshold_shift_of_all_cells_V": {"mean": -0.031, "standard_error": 0.067, "cells": 126, "mean_from_the_stack_with_no_layer": 0.234}, "r2SCAN": {"vacuum_step_hafnia_less_silica_eV": -0.176, "slab_gap_eV": 3.131, "highest_filled_state_shares": {"Si": 0.0, "O": 0.95, "Hf": 0.05, "In": 0.0, "Ge": 0.0}, "lowest_empty_state_shares": {"Si": 0.03, "O": 0.59, "Hf": 0.1, "In": 0.25, "Ge": 0.04}, "threshold_shift_V": -1.364, "largest_force_left_eV_per_angstrom": 0.165, "dopants": {"Ge": {"effective_coordination_number": 4.39, "oxygen_bond_angstrom": 1.791, "share_of_its_oxygens_on_Si": 0.0, "share_of_its_oxygens_on_Hf": 0.88}, "In": {"effective_coordination_number": 4.77, "oxygen_bond_angstrom": 2.126, "share_of_its_oxygens_on_Si": 0.28, "share_of_its_oxygens_on_Hf": 0.78}}, "Si_O_Si_bridges": 47, "oxygens_on_one_Si": 3, "O_O_bonds": 0}, "structure_from_the_learned_potentials": {"cell_angstrom": [10.5, 10.5, 30.0], "elements": "Si O Si O O O O Si Si Si O Si Si O O O O O Si O O O Si Si O O Si O O Si Si O Si O O O O O Si O O Si O O O O O Si Si O O O O Si Si O O O O O O Si Si O O O O Si O Si O O O Hf Hf O Hf Hf O Hf Hf O O O O O O O O O Hf Hf Hf O O O O O O O Hf Hf Hf Hf O O O O Hf O O O Hf O O Hf O O O O O Hf O O O O O Hf O O O O Hf O Hf Hf Hf Hf O O O O O Hf O O O In Ge In Ge O In O In O O Ge O O O Ge O O O O", "tags": "1111100100001101100111010101011000010011100001010010110000011100101110112221112112112111112221111212111212121111121222121121221211121111121112211111111111111111111111", "positions_angstrom": [[6.33, 6.795, 9.999], [9.632, 7.638, 13.979], [1.574, 4.414, 10.902], [3.45, 1.188, 12.516], [7.27, 0.247, 10.304], [4.228, 0.771, 6.388], [3.615, 0.023, 8.743], [10.462, 6.756, 10.57], [8.544, 1.323, 6.504], [1.654, 8.799, 7.008], [7.317, 7.693, 6.485], [6.32, 3.353, 6.54], [6.715, 5.388, 12.874], [7.161, 3.035, 10.445], [10.498, 6.438, 8.93], [6.41, 5.882, 11.341], [7.512, 6.619, 13.519], [3.289, 8.769, 6.839], [4.272, 9.977, 7.358], [6.652, 8.327, 10.205], [0.685, 1.275, 12.549], [5.388, 5.052, 13.766], [1.027, 1.058, 6.22], [5.795, 2.933, 9.575], [3.034, 5.487, 8.405], [4.824, 1.851, 10.308], [7.544, 6.204, 7.128], [1.06, 7.788, 11.111], [8.376, 9.32, 8.368], [4.903, 1.161, 11.777], [7.413, 2.667, 12.02], [3.107, 3.1, 7.514], [0.102, 6.146, 7.35], [7.594, 2.522, 5.956], [7.888, 10.376, 6.088], [8.689, 1.725, 12.223], [9.104, 5.886, 6.821], [1.35, 9.315, 8.55], [2.051, 1.648, 11.821], [9.777, 0.206, 10.36], [0.272, 5.265, 11.222], [2.081, 4.222, 8.05], [1.308, 1.248, 7.825], [0.946, 4.78, 7.042], [2.177, 1.953, 5.441], [2.014, 3.254, 11.89], [8.712, 1.345, 8.149], [6.678, 9.528, 11.229], [7.343, 9.203, 7.088], [6.665, 4.953, 6.548], [6.064, 1.94, 12.587], [1.139, 9.95, 5.961], [5.242, 10.075, 11.729], [3.945, 5.528, 9.699], [8.544, 0.18, 9.272], [5.803, 9.532, 7.48], [6.145, 2.661, 8.019], [0.892, 7.412, 6.7], [7.179, 6.339, 8.707], [7.618, 4.048, 12.825], [1.439, 3.746, 9.446], [9.82, 0.601, 11.958], [2.012, 0.276, 8.936], [4.918, 3.121, 5.703], [2.954, 5.388, 11.026], [10.025, 1.533, 5.859], [1.925, 0.964, 10.373], [8.503, 7.719, 12.794], [4.979, 4.314, 9.673], [3.613, 2.255, 6.214], [4.739, 6.894, 9.685], [7.507, 8.994, 12.503], [2.087, 9.634, 22.71], [9.093, 7.963, 23.84], [0.354, 5.526, 22.232], [0.31, 3.59, 21.312], [9.06, 2.636, 21.54], [0.209, 9.012, 18.301], [9.103, 4.537, 22.737], [1.245, 4.72, 15.347], [7.551, 0.568, 19.465], [7.344, 6.718, 23.968], [5.644, 2.266, 15.706], [7.31, 1.019, 21.45], [5.591, 1.571, 23.414], [5.541, 10.181, 14.853], [8.966, 1.873, 19.696], [3.57, 8.773, 20.168], [1.839, 9.725, 14.203], [6.667, 0.497, 17.479], [3.834, 0.235, 23.247], [7.335, 0.235, 23.259], [5.591, 7.971, 23.833], [7.624, 6.084, 16.712], [3.881, 3.596, 21.258], [1.214, 0.175, 18.348], [10.144, 3.628, 14.826], [3.846, 9.157, 24.55], [9.519, 7.269, 18.294], [9.094, 1.567, 23.43], [1.817, 2.041, 17.769], [4.63, 3.91, 15.66], [2.388, 0.065, 20.08], [3.854, 5.53, 22.23], [3.687, 6.228, 20.322], [2.093, 1.571, 23.412], [5.516, 4.034, 17.626], [2.082, 7.064, 22.033], [7.365, 4.784, 18.097], [3.736, 0.994, 21.37], [9.083, 9.679, 19.178], [8.423, 1.065, 15.177], [2.077, 2.692, 21.684], [5.604, 4.543, 22.727], [1.09, 8.775, 20.146], [0.333, 0.233, 23.257], [5.584, 7.063, 22.028], [3.843, 6.716, 23.971], [7.04, 6.211, 20.054], [0.339, 9.153, 24.559], [9.821, 9.834, 12.947], [5.314, 7.665, 20.001], [7.333, 9.156, 24.559], [2.02, 2.299, 19.676], [2.103, 4.541, 22.729], [0.344, 6.712, 23.977], [7.325, 3.645, 21.228], [7.359, 5.527, 22.23], [0.753, 0.857, 21.367], [0.851, 6.046, 20.231], [9.129, 4.688, 19.063], [5.593, 9.636, 22.698], [5.1, 1.894, 17.736], [2.984, 3.947, 14.408], [0.202, 5.497, 18.37], [8.975, 7.388, 16.033], [5.595, 2.621, 21.593], [2.09, 7.966, 23.839], [3.602, 0.752, 18.401], [10.438, 8.899, 16.32], [2.003, 7.227, 18.272], [9.096, 7.06, 22.032], [9.087, 9.63, 22.713], [3.802, 9.266, 14.51], [6.717, 9.088, 19.99], [0.098, 6.093, 16.318], [5.926, 1.978, 19.57], [1.146, 8.032, 13.154], [2.233, 7.368, 20.211], [10.426, 10.411, 14.924], [6.986, 0.044, 15.774], [7.8, 8.988, 15.851], [8.465, 7.852, 20.103], [4.972, 7.149, 18.107], [3.444, 5.716, 13.278], [3.382, 2.736, 16.768], [3.28, 5.635, 16.236], [9.286, 2.546, 15.907], [1.066, 3.943, 17.364], [1.47, 6.079, 13.816], [3.468, 8.455, 16.196], [3.483, 7.053, 17.231], [0.222, 1.509, 16.308], [3.67, 7.772, 13.274], [8.178, 3.26, 16.99], [9.048, 7.195, 11.321]]}, "structure_after_r2SCAN": {"cell_angstrom": [10.5, 10.5, 30.0], "elements": "Si O Si O O O O Si Si Si O Si Si O O O O O Si O O O Si Si O O Si O O Si Si O Si O O O O O Si O O Si O O O O O Si Si O O O O Si Si O O O O O O Si Si O O O O Si O Si O O O Hf Hf O Hf Hf O Hf Hf O O O O O O O O O Hf Hf Hf O O O O O O O Hf Hf Hf Hf O O O O Hf O O O Hf O O Hf O O O O O Hf O O O O O Hf O O O O Hf O Hf Hf Hf Hf O O O O O Hf O O O In Ge In Ge O In O In O O Ge O O O Ge O O O O", "tags": "1111100100001101100111010101011000010011100001010010110000011100101110112221112112112111112221111212111212121111121222121121221211121111121112211111111111111111111111", "positions_angstrom": [[6.35, 6.827, 10.006], [10.109, 7.493, 13.758], [1.6, 4.422, 10.936], [3.503, 1.344, 12.491], [7.277, 0.266, 10.297], [4.228, 0.771, 6.388], [3.615, 0.023, 8.743], [10.589, 6.821, 10.518], [8.544, 1.323, 6.504], [1.654, 8.799, 7.008], [7.317, 7.693, 6.485], [6.32, 3.353, 6.54], [7.162, 5.479, 12.785], [7.27, 3.034, 10.37], [10.498, 6.438, 8.93], [6.619, 5.923, 11.313], [7.93, 6.733, 13.402], [3.289, 8.769, 6.839], [4.272, 9.977, 7.358], [6.563, 8.389, 10.199], [0.717, 1.046, 12.594], [5.938, 5.003, 13.743], [1.027, 1.058, 6.22], [5.866, 2.972, 9.566], [3.034, 5.487, 8.405], [4.884, 1.891, 10.284], [7.544, 6.204, 7.128], [1.32, 7.76, 10.939], [8.376, 9.32, 8.368], [4.975, 1.318, 11.788], [7.569, 2.722, 11.948], [3.107, 3.1, 7.514], [0.102, 6.146, 7.35], [7.594, 2.522, 5.956], [7.888, 10.376, 6.088], [8.725, 1.623, 12.176], [9.104, 5.886, 6.821], [1.35, 9.315, 8.55], [2.034, 1.623, 11.838], [9.817, 0.179, 10.299], [0.33, 5.344, 11.227], [2.081, 4.222, 8.05], [1.308, 1.248, 7.825], [0.946, 4.78, 7.042], [2.177, 1.953, 5.441], [1.77, 3.2, 11.95], [8.712, 1.345, 8.149], [6.691, 9.558, 11.25], [7.343, 9.203, 7.088], [6.665, 4.953, 6.548], [6.145, 2.147, 12.537], [1.139, 9.95, 5.961], [5.308, 10.211, 11.857], [3.959, 5.5, 9.704], [8.544, 0.18, 9.272], [5.803, 9.532, 7.48], [6.145, 2.661, 8.019], [0.892, 7.412, 6.7], [7.179, 6.339, 8.707], [8.028, 4.106, 12.621], [1.456, 3.748, 9.462], [9.821, 0.476, 11.906], [2.012, 0.276, 8.936], [4.918, 3.121, 5.703], [3.035, 5.239, 11.022], [10.025, 1.533, 5.859], [1.93, 0.953, 10.385], [8.873, 7.99, 12.716], [5.081, 4.36, 9.631], [3.613, 2.255, 6.214], [4.747, 6.869, 9.747], [7.554, 9.029, 12.474], [2.839, 9.537, 22.352], [9.845, 7.866, 23.483], [1.106, 5.429, 21.874], [1.064, 3.496, 20.976], [9.815, 2.541, 21.189], [0.958, 8.885, 17.939], [9.854, 4.44, 22.38], [1.553, 4.45, 14.963], [8.312, 0.475, 19.136], [8.096, 6.621, 23.61], [6.323, 2.228, 15.49], [8.077, 0.949, 21.107], [6.343, 1.474, 23.057], [6.035, 10.148, 14.663], [9.745, 1.754, 19.358], [4.29, 8.69, 19.889], [2.258, 9.618, 13.772], [7.306, 0.321, 17.223], [4.586, 0.138, 22.89], [8.087, 0.138, 22.901], [6.342, 7.874, 23.476], [8.264, 5.868, 16.537], [4.635, 3.508, 20.899], [1.927, 0.054, 17.971], [10.385, 3.469, 14.526], [4.598, 9.06, 24.193], [10.224, 7.152, 17.98], [9.846, 1.47, 23.073], [2.441, 1.946, 17.461], [5.25, 3.836, 15.517], [3.113, -0.042, 19.747], [4.606, 5.433, 21.873], [4.454, 6.148, 19.948], [2.844, 1.474, 23.055], [6.126, 3.958, 17.438], [2.834, 6.967, 21.676], [8.005, 4.62, 17.966], [4.459, 0.908, 21.02], [9.817, 9.58, 18.784], [8.964, 0.856, 14.954], [2.832, 2.601, 21.34], [6.356, 4.446, 22.37], [1.806, 8.664, 19.8], [1.085, 0.136, 22.9], [6.336, 6.966, 21.67], [4.595, 6.619, 23.613], [7.754, 6.121, 19.685], [1.091, 9.056, 24.201], [9.833, 9.597, 12.765], [6.042, 7.641, 19.67], [8.085, 9.059, 24.201], [2.725, 2.228, 19.324], [2.855, 4.444, 22.371], [1.096, 6.615, 23.619], [8.076, 3.578, 20.825], [8.11, 5.43, 21.872], [1.489, 0.771, 21.016], [1.615, 5.94, 19.865], [9.869, 4.568, 18.772], [6.344, 9.539, 22.341], [5.78, 1.766, 17.49], [3.455, 3.851, 14.354], [0.891, 5.391, 18.037], [9.53, 7.219, 15.788], [6.348, 2.54, 21.256], [2.842, 7.869, 23.481], [4.322, 0.58, 18.147], [11.019, 8.754, 15.987], [2.739, 7.178, 17.903], [9.848, 6.963, 21.675], [9.839, 9.533, 22.355], [4.293, 9.337, 14.102], [7.488, 9.017, 19.726], [0.664, 5.929, 15.983], [6.688, 1.898, 19.263], [1.572, 7.819, 12.96], [2.978, 7.268, 19.858], [10.953, 10.306, 14.668], [7.524, -0.157, 15.529], [8.312, 8.789, 15.544], [9.213, 7.771, 19.772], [5.693, 7.383, 17.734], [4.015, 5.788, 13.573], [4.058, 2.596, 16.577], [4.236, 5.812, 15.826], [9.73, 2.35, 15.699], [1.706, 3.837, 16.962], [1.958, 5.916, 13.581], [3.922, 8.578, 15.822], [4.222, 7.208, 16.855], [0.787, 1.447, 15.993], [4.284, 7.737, 13.051], [8.728, 2.984, 16.912], [9.232, 7.439, 11.18]]}, "run_times": ["melt and quench of 2 cells with the learned potential PET-MAD, 64 runs (166 atoms): 2,093 to 8,731 s each on 4 vCPUs (AMD EPYC, Intel Xeon).", "r²SCAN relaxation, 128 runs (166 atoms): 123 to 1,197 s each on 16 vCPUs (AMD EPYC, Intel Xeon).", "HSE06 single point, 4 runs (166 atoms): 577 to 977 s each on 16 vCPUs (AMD EPYC, Intel Xeon)."]}